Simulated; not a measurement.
{"formula": "Sr2AlO3F", "space_group": "P4/nmm", "property": "lattice thermal conductivity", "of": {"temperature_K": 300}, "method": {"name": "the phonons' Boltzmann equation with three-phonon, four-phonon and isotope scattering, and wave-like tunnelling between branches, on forces from r²SCAN", "program": "The DFT code, phono3py 4.13 and FourPhonon 1.3, with our own scripts for the force constants", "known_error": "In our test of r²SCAN near 300 K on 44 crystals that are bonded in three dimensions, it lay typically 13% above single crystals' measured values and 50% above polycrystals', and one in ten was off by a factor of 2."}, "notes": ["The crystal is taken as perfectly ordered, and any mixing of its elements on one kind of site, as in a solid solution, would usually lower the conductivity, and greatly if their masses differ widely.", "The conductivity is a mean over directions, for the perfect lattice as it is at 0 K, whether or not that survives to this temperature.", "The force constants were fitted to the forces in 72 randomly displaced supercells, with Born charges found by perturbation theory with r²SCAN.", "The strongest bonds set the cubic forces' share, which says little of a loosely held atom.", "The carriers' medians are weighted by the heat that each mode carries, and that of the free path needn't be the product of the other two. These medians follow whichever modes still carry the heat, so more scattering can raise them.", "The carriers' speed along a direction is only its part that way, and the figures that name no direction are of the mean.", "Branches are counted from the lowest at each wavevector.", "The phonons' mesh has 507 wavevectors, and a listed mode's share of the heat is that of all its equivalent wavevectors together. The modes nearest Γ also stand for the longer waves that the mesh misses, so their shares, and those of the lowest frequencies, depend on the mesh.", "Tunnelling between branches is in the conductivity, and is left out of the shares of the heat and of the medians.", "An element's sites are numbered in the order in which the structure lists them.", "Wavevectors q are in the reciprocal axes of the conventional cell.", "The remaining notes are on the crystal's structure and ground state.", "The gap in r²SCAN is typically 20 to 30% too narrow, by our tests."], "values": {"conductivity_W_per_m_K": 6.7, "conductivity_by_axis_W_per_m_K": {"a": 8.6, "b": 8.6, "c": 2.9}, "isotopically_pure_conductivity_W_per_m_K": 6.7, "conductivity_in_100_nm_grains_W_per_m_K": 5.1, "conductivity_by_axis_within_one_100_nm_grain_W_per_m_K": {"a": 6.7, "b": 6.7, "c": 2.0}, "frequency_below_which_heat_is_carried_in_100_nm_grains_cm-1": {"50%": 108, "90%": 476}, "percent_of_heat_by_the_lowest_three_branches_in_100_nm_grains": 42, "lattice_thermal_diffusivity_mm2_per_s": 2.6, "isochoric_heat_capacity_MJ_per_m3_K": 2.54, "heat_carriers": {"median_free_path_nm": 20, "median_speed_km_per_s": 3.2, "median_lifetime_ps": 6.5, "percent_of_heat_capacity_that_carries_half_the_heat": 1.9}, "heat_carriers_along_the_best_direction": {"median_speed_km_per_s": 2.8, "median_lifetime_ps": 5.4, "percent_of_heat_capacity_that_carries_half_the_heat": 1.4}, "heat_carriers_along_the_worst_direction": {"median_speed_km_per_s": 2.4, "median_lifetime_ps": 16, "percent_of_heat_capacity_that_carries_half_the_heat": 0.21}, "frequency_below_which_heat_is_carried_cm-1": {"50%": 85, "90%": 453}, "percent_of_heat_by_frequency_cm-1": {"0 to 50": 24, "50 to 100": 33, "100 to 150": 12, "150 to 200": 3, "200 to 250": 1, "250 to 300": 3, "300 to 350": 5, "350 to 400": 3, "400 to 450": 5, "450 to 500": 6, "over 500": 5}, "percent_of_heat_by_branch": {"1": 21, "2": 18, "3": 14, "4": 5, "5": 6, "6": 2, "7 to 42": 34}, "modes_that_carry_the_most_heat": [{"branch": 3, "at": "q = (1/13, 0, 0)", "equivalent_wavevectors": 4, "frequency_cm-1": 44, "speed_km_per_s": 6.2, "lifetime_ps": 27, "percent_of_heat": 4.9}, {"branch": 2, "at": "q = (1/13, 0, 0)", "equivalent_wavevectors": 4, "frequency_cm-1": 33, "speed_km_per_s": 4.7, "lifetime_ps": 28, "percent_of_heat": 2.9}, {"branch": 1, "at": "q = (1/13, 0, 1/3)", "equivalent_wavevectors": 8, "frequency_cm-1": 39, "speed_km_per_s": 3.4, "lifetime_ps": 24, "percent_of_heat": 2.7}, {"branch": 1, "at": "q = (1/13, 0, 0)", "equivalent_wavevectors": 4, "frequency_cm-1": 24, "speed_km_per_s": 3.5, "lifetime_ps": 46, "percent_of_heat": 2.7}, {"branch": 2, "at": "q = (1/13, 0, 1/3)", "equivalent_wavevectors": 8, "frequency_cm-1": 43, "speed_km_per_s": 4.0, "lifetime_ps": 17, "percent_of_heat": 2.6}, {"branch": 3, "at": "q = (0, 0, 1/3)", "equivalent_wavevectors": 2, "frequency_cm-1": 51, "speed_km_per_s": 5.8, "lifetime_ps": 19, "percent_of_heat": 2.0}, {"branch": 5, "at": "q = (1/13, 0, 1/3)", "equivalent_wavevectors": 8, "frequency_cm-1": 71, "speed_km_per_s": 3.7, "lifetime_ps": 14, "percent_of_heat": 1.9}, {"branch": 1, "at": "q = (1/13, 1/13, 0)", "equivalent_wavevectors": 4, "frequency_cm-1": 31, "speed_km_per_s": 3.1, "lifetime_ps": 46, "percent_of_heat": 1.8}], "heat_capacity_weighted_anharmonic_linewidth_percent_of_frequency": 2.2, "cubic_forces_at_classical_thermal_displacements_percent_of_harmonic": 14, "four_phonon_percent_of_heat_carrying_phonons_scattering": 9, "tunnelling_percent_of_conductivity": 6}, "structure": {"origin_choice": 2, "cell": {"a": 3.725, "c": 13.21}, "sites": [["Sr", "2c", 0.25, 0.25, 0.1018], ["Sr", "2c", 0.25, 0.25, 0.3765], ["Al", "2c", 0.25, 0.25, 0.7743], ["O", "2c", 0.25, 0.25, 0.9117], ["O", "4f", 0.75, 0.25, 0.2513], ["F", "2c", 0.25, 0.25, 0.5686]], "relaxed_in": "r²SCAN", "starting_structure": "a calculated one, made by putting other elements into a structure from the Materials Project or the Crystallography Open Database and relaxing it with the learned potential PET-OMat"}, "ground_state": {"method": "r²SCAN", "program": "dft", "energy_above_hull_meV_per_atom": 17, "magnetic_order": "none"}, "notes_on_the_results": {"notes": ["The conductivity would be 12% higher without four-phonon scattering, and unchanged in the relaxation-time approximation.", "Our own correction for the longest sound waves, which phono3py's mesh samples poorly, gives 10% of the conductivity.", "The grains' walls are taken to scatter every phonon. The conductivity in grains includes 0.38 W/(m K) of tunnelling, which was calculated again with the walls' scattering added to the modes' widths. The values by axis within one grain include tunnelling.", "Tunnelling isn't calculated again for the mean values without four-phonon scattering and with one isotope of each element, but is held at 0.37 W/(m K).", "By the fitted force constants, the lowest optical mode at Γ is 65 cm⁻¹, moving the atoms mostly perpendicular to c, with 70% of its kinetic energy on Sr (47% on Sr2 and 23% on Sr1), 17% on O (13% on O2) and 10% on Al; and the lowest mode of the waves that double the cell, at Z, is 35 cm⁻¹, moving the atoms mostly perpendicular to c, with 69% of its kinetic energy on Sr (41% on Sr1 and 28% on Sr2), 19% on O (12% on O2) and 11% on Al. Under 40 cm⁻¹ the fit can be off by tens of cm⁻¹, and can hide a weak instability. A mode can be low because its atoms are heavy, so these shares needn't show which atom is held most loosely.", "A separate calculation of its harmonic spectrum, by frozen waves, found no imaginary mode at its own wavevectors."]}, "run_times": {"this_property": ["Drawing of randomly displaced supercells: 1 s on 4 vCPUs (AMD EPYC).", "r²SCAN single point, 42 runs: from 8 s (70 atoms, 4 k-points) to 18 s (70 atoms, 10 k-points) on 16 vCPUs (AMD EPYC), summing to 6.7 min.", "r²SCAN single point, 34 runs: from 16 s (42 atoms, 6 k-points) to 24 s (56 atoms, 6 k-points) on 4 vCPUs (AMD EPYC), summing to 11 min.", "r²SCAN DFPT permittivity and Born charges with their ground state (14 atoms, 50 k-points, further k-points of its own for the field's response): 9 s on 16 vCPUs (AMD EPYC).", "phono3py and FourPhonon, phonon Boltzmann transport with three-phonon scattering and randomly sampled four-phonon processes, after a fit of force constants to given forces (14 atoms, 507 three-phonon q-points): 3.3 min on 16 vCPUs (AMD EPYC).", "Together these used 3.5 vCPU-hours."]}}